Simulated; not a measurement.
{"formula": "CsCuTeBr6", "space_group": "C2", "property": "band gap", "method": {"name": "HSE06, without phonons or spin–orbit coupling, but for the values that name the coupling", "program": "dft", "known_error": "In our tests on 80 compounds of Cu or Ag, HSE06 missed the measured gap by 0.35 eV on average, and was usually too narrow."}, "notes": ["HSE06's band edges were sought on its k-mesh, at points where the ground state's bands lie at or near their edges, and where its own levels pointed to a narrower gap. So a place that symmetry doesn't fix is usually taken from those bands, and is only rough.", "The change that spin–orbit coupling makes to the gap is from HSE06 made self-consistent with it.", "Coordinates of k are in the reciprocal axes of the conventional cell.", "The remaining notes are on the crystal's structure and ground state.", "r²SCAN binds monovalent Cu in halides too weakly against divalent Cu and the metal, by 0.3 to 0.5 eV for each Cu atom in our tests against measurement. So it makes the real CuCl, CuBr and CuI unstable, and halides with less Cu too stable."], "values": {"band_gap_eV": 2.21, "gap_type": "indirect", "valence_top_at": "near k = (0.33, 1, −0.46)", "conduction_bottom_at": "near k = (0.26, 1, 0.22)", "least_direct_gap_eV": 2.26, "least_direct_gap_at": "near k = (0.26, 1, 0.22)", "band_gap_with_spin_orbit_eV": 1.95, "least_direct_gap_with_spin_orbit_eV": 2.0}, "structure": {"cell": {"a": 6.834, "b": 13.109, "c": 7.325, "beta": 97.61}, "sites": [["Cs", "2a", 0, 0, 0], ["Cu", "2b", 0, 0.4148, 0.5], ["Te", "2b", 0, 0.7052, 0.5], ["Br", "4c", 0.1692, 0.5409, 0.3306], ["Br", "4c", 0.245, 0.823, 0.3183], ["Br", "4c", 0.2365, 0.2295, 0.1956]], "relaxed_in": "r²SCAN+rVV10", "starting_structure": "a calculated one from the Alexandria database"}, "ground_state": {"method": "r²SCAN+rVV10", "program": "dft", "energy_above_hull_meV_per_atom": 94, "band_gap_eV": 1.28, "band_gap_with_spin_orbit_eV": 1.09, "magnetic_order": "none"}, "notes_on_the_results": {"notes": ["At their nearest, the two edges' k-points lie 0.29 Å⁻¹ apart."]}, "run_times": {"this_property": ["HSE06 single point with band energies, 2 runs (9 atoms): 19 s (12 k-points, bands at 2 k-points) and 60 s (45 k-points, bands at 12 k-points) on 16 vCPUs (Intel Xeon).", "HSE06+SOC single point with band energies (9 atoms, 12 k-points, bands at 2 k-points): 55 s on 16 vCPUs (AMD EPYC).", "Together these used 36 vCPU-minutes."]}}